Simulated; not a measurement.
{"material": "amorphous Al₀.₇Zr₀.₃O₁.₆₅ on 4H-SiC", "family": "amorphous insulators on GaN and silicon carbide", "design": {"channel": "4H-SiC", "host": "Al", "guest": "Zr", "share": 0.3, "nitrogen": 0}, "what": "one cell of amorphous Al₀.₇Zr₀.₃O₁.₆₅", "formula": "Al30Zr13O71", "method": "Quenched from the melt with the learned potential PET-MAD, which also gave the vibrations, and relaxed with its cell in r²SCAN (our DFT code). The gap with vibrations is from one snapshot, so its difference from the gap at rest is noisy. A gap is at Γ. It passes over one filled level for every 20 anions, and up to as many empty ones that are spread over fewer than ten atoms. The optical permittivity is from r²SCAN in VASP.", "check_against_measurements": {"summary": "Barriers for holes were compared with 18 photoemission values from three groups, mostly of simple oxides on GaN. A change of insulator within one group's values was 0.63 eV off, against 1.03 eV for predicting no change, but among the metal oxides alone it was hardly better than predicting no change. Barriers for electrons failed the same check (1.6 eV off, no better than no change), and oxynitrides, the interface's own dipole and the other properties are unchecked.", "properties": {"barrier for holes": {"bar": "missed, with an error in a change of 0.63 eV, where 0.5 was allowed and predicting no change gives 1.03", "least_change_taken_as_resolved": "0.65 eV"}}, "failed": {"barrier for electrons": "an error in a change of 1.63 eV, against a bar of 0.50 and 1.60 for predicting no change"}}, "known_limit": "Against 12 measured cases on GaN and SiC, ten of this method's conduction edges were within about 0.8 eV, as often high as low. MgO's was about 3 eV too low, and that of an oxide of Al and Ti 1.5 eV too high. So a change in the barrier for electrons between insulators was no better than predicting none.", "caveats": ["By our own rule, a cell is partly crystallised if its cations' strongest Bragg peak is over half a perfect crystal's. Glassy ones have 0.15 to 0.4 of it, and some lie between.", "The hybrid's gaps of these glasses can miss those of real films by about 2 eV either way. Silica's is 9.9 eV against a measured 8.9 (Afanas'ev and Stesmans, 2000), and MgO's barriers on GaN are 2.3 eV for holes and 0.1 for electrons, against a measured 1.2 and 2.8 (Supardan and colleagues, 2019)."], "quench_ps": 14.4, "partly_crystallised": false, "density_g_cm3": 3.735, "optical_permittivity_zz": 3.195, "gap_ev": {"r2scan": 4.727, "hse06": 5.855, "dielectric_dependent_pbe0": 7.232, "dielectric_dependent_pbe0_with_vibrations": 6.887}, "cations": {"Al": {"anions_around": 4.567, "median_bond_angstrom": 1.813}, "Zr": {"anions_around": 6.308, "median_bond_angstrom": 2.127}}, "largest_force_left_ev_angstrom": 0.066, "structure_from_learned_potential": {"lattice_angstrom": [[11.189, 0.0, 0.0], [0.0, 11.189, 0.0], [0.0, 0.0, 11.189]], "sites_fractional": [["Zr", 0.6611, 0.0586, 0.4927], ["Al", 0.2815, 0.1652, 0.7256], ["Al", 0.9156, 0.9045, 0.8171], ["Al", 0.8951, 0.9267, 0.5444], ["Al", 0.8914, 0.6007, 0.3434], ["O", 0.6579, 0.7348, 0.1084], ["O", 0.2924, 0.9819, 0.9782], ["O", 0.7368, 0.8931, 0.5681], ["Al", 0.0669, 0.1965, 0.2225], ["O", 0.0724, 0.8609, 0.8431], ["O", 0.2688, 0.3267, 0.3729], ["O", 0.6957, 0.1002, 0.3124], ["Al", 0.6218, 0.6341, 0.9975], ["O", 0.9339, 0.0396, 0.9056], ["O", 0.9569, 0.77, 0.5436], ["O", 0.8083, 0.1844, 0.0736], ["O", 0.724, 0.5187, 0.0374], ["O", 0.4732, 0.5788, 0.998], ["O", 0.0692, 0.1607, 0.5642], ["Al", 0.6007, 0.6989, 0.2691], ["O", 0.2052, 0.8249, 0.6182], ["Al", 0.7905, 0.0626, 0.9627], ["Al", 0.6827, 0.471, 0.6954], ["Al", 0.8037, 0.0864, 0.1987], ["O", 0.0207, 0.8881, 0.0708], ["O", 0.2283, 0.646, 0.4433], ["Zr", 0.1226, 0.7912, 0.4513], ["O", 0.3651, 0.9504, 0.2313], ["O", 0.9326, 0.3876, 0.9857], ["Al", 0.0162, 0.1188, 0.7053], ["O", 0.5141, 0.9482, 0.4886], ["Zr", 0.0808, 0.7587, 0.1587], ["Al", 0.7523, 0.2471, 0.7302], ["O", 0.1603, 0.1236, 0.3371], ["O", 0.2986, 0.232, 0.579], ["O", 0.3305, 0.7918, 0.8143], ["O", 0.2604, 0.75, 0.084], ["Zr", 0.575, 0.2325, 0.2593], ["O", 0.7472, 0.3872, 0.8209], ["Zr", 0.9146, 0.6424, 0.6579], ["O", 0.9168, 0.2419, 0.7387], ["Al", 0.9896, 0.1077, 0.4233], ["O", 0.7375, 0.9471, 0.8439], ["Al", 0.1741, 0.7753, 0.7633], ["Al", 0.1567, 0.4951, 0.6955], ["O", 0.7469, 0.9761, 0.0934], ["O", 0.5267, 0.1217, 0.1308], ["O", 0.4562, 0.4443, 0.4797], ["O", 0.0023, 0.7033, 0.3141], ["Al", 0.454, 0.8775, 0.3553], ["Al", 0.3499, 0.8823, 0.0891], ["O", 0.4317, 0.3313, 0.208], ["O", 0.3406, 0.0192, 0.7265], ["O", 0.5182, 0.2032, 0.431], ["O", 0.6556, 0.133, 0.6625], ["O", 0.3053, 0.5467, 0.6719], ["Al", 0.2493, 0.3684, 0.9045], ["Zr", 0.6706, 0.7882, 0.7172], ["O", 0.5346, 0.9152, 0.7444], ["O", 0.0931, 0.6392, 0.7297], ["O", 0.9406, 0.1088, 0.2653], ["O", 0.1566, 0.863, 0.2795], ["O", 0.5844, 0.866, 0.2631], ["O", 0.9382, 0.4704, 0.709], ["O", 0.1111, 0.1306, 0.0897], ["Zr", 0.4351, 0.2083, 0.0034], ["O", 0.474, 0.7166, 0.6324], ["O", 0.1412, 0.125, 0.7989], ["Al", 0.6174, 0.8869, 0.1094], ["Al", 0.9617, 0.3736, 0.8309], ["Al", 0.6196, 0.0493, 0.7951], ["O", 0.9417, 0.9833, 0.6838], ["O", 0.8925, 0.5, 0.2174], ["O", 0.4883, 0.8777, 0.0138], ["O", 0.5453, 0.3484, 0.0077], ["O", 0.5348, 0.4829, 0.7384], ["O", 0.3148, 0.5114, 0.1654], ["Al", 0.0048, 0.4531, 0.1153], ["Zr", 0.931, 0.3674, 0.544], ["Al", 0.2377, 0.989, 0.3203], ["Zr", 0.4298, 0.6029, 0.8037], ["O", 0.9084, 0.5327, 0.4841], ["O", 0.3041, 0.9112, 0.4426], ["O", 0.5669, 0.5478, 0.2146], ["Zr", 0.7326, 0.3363, 0.0005], ["O", 0.7001, 0.35, 0.202], ["O", 0.73, 0.6157, 0.6515], ["O", 0.094, 0.5822, 0.0794], ["O", 0.2808, 0.3079, 0.0468], ["O", 0.8439, 0.083, 0.4942], ["O", 0.4716, 0.7159, 0.3744], ["Al", 0.1631, 0.2708, 0.4843], ["Al", 0.2543, 0.5948, 0.0489], ["Al", 0.4107, 0.9395, 0.8673], ["Zr", 0.3829, 0.885, 0.616], ["O", 0.4958, 0.0807, 0.8883], ["O", 0.343, 0.2646, 0.8324], ["O", 0.103, 0.3513, 0.191], ["O", 0.1141, 0.4014, 0.5726], ["O", 0.1208, 0.3877, 0.8169], ["O", 0.8508, 0.7649, 0.7762], ["O", 0.7115, 0.1731, 0.8732], ["Al", 0.7259, 0.5089, 0.2016], ["Al", 0.4675, 0.4701, 0.1207], ["O", 0.7485, 0.3524, 0.602], ["O", 0.7405, 0.6323, 0.3156], ["Al", 0.2682, 0.365, 0.212], ["Zr", 0.3883, 0.6009, 0.5031], ["Al", 0.3983, 0.3012, 0.4713], ["Zr", 0.1082, 0.0159, 0.9645], ["O", 0.2794, 0.5262, 0.9083], ["O", 0.0208, 0.9531, 0.4469], ["O", 0.6032, 0.6924, 0.8529], ["O", 0.0038, 0.2798, 0.4019]]}, "structure_after_r2scan": {"lattice_angstrom": [[11.165, 0.009, -0.02], [0.009, 11.17, -0.022], [-0.02, -0.022, 11.164]], "sites_fractional": [["Zr", 0.6613, 0.0582, 0.4923], ["Al", 0.2805, 0.1654, 0.7251], ["Al", 0.9162, 0.9042, 0.8183], ["Al", 0.8954, 0.9258, 0.5452], ["Al", 0.8919, 0.6003, 0.3438], ["O", 0.6601, 0.7357, 0.1087], ["O", 0.2928, 0.9818, 0.977], ["O", 0.7369, 0.8924, 0.5673], ["Al", 0.0679, 0.1963, 0.2259], ["O", 0.0739, 0.862, 0.8428], ["O", 0.2684, 0.328, 0.3727], ["O", 0.6965, 0.1, 0.3126], ["Al", 0.6229, 0.6348, 0.9974], ["O", 0.9343, 0.0413, 0.9067], ["O", 0.9573, 0.7694, 0.5446], ["O", 0.8078, 0.1843, 0.0751], ["O", 0.7247, 0.5186, 0.0373], ["O", 0.475, 0.5779, 0.9972], ["O", 0.0684, 0.1621, 0.5664], ["Al", 0.6009, 0.6995, 0.2695], ["O", 0.2066, 0.8233, 0.6174], ["Al", 0.79, 0.0626, 0.9631], ["Al", 0.6795, 0.4707, 0.6926], ["Al", 0.8047, 0.0856, 0.1994], ["O", 0.0189, 0.8878, 0.069], ["O", 0.2281, 0.6448, 0.4409], ["Zr", 0.1222, 0.7902, 0.45], ["O", 0.3639, 0.951, 0.2308], ["O", 0.9331, 0.3867, 0.9841], ["Al", 0.0152, 0.1192, 0.7068], ["O", 0.514, 0.9484, 0.4885], ["Zr", 0.0783, 0.7585, 0.1576], ["Al", 0.7504, 0.248, 0.7305], ["O", 0.1603, 0.1247, 0.3434], ["O", 0.2982, 0.2328, 0.5788], ["O", 0.3314, 0.7914, 0.8143], ["O", 0.2591, 0.7508, 0.0835], ["Zr", 0.576, 0.2329, 0.2598], ["O", 0.7401, 0.3875, 0.82], ["Zr", 0.9141, 0.6415, 0.658], ["O", 0.9156, 0.2421, 0.7403], ["Al", 0.99, 0.107, 0.4254], ["O", 0.7374, 0.9476, 0.8445], ["Al", 0.1748, 0.7751, 0.7625], ["Al", 0.1583, 0.4961, 0.6932], ["O", 0.7476, 0.9754, 0.0938], ["O", 0.5265, 0.1208, 0.1309], ["O", 0.4575, 0.4444, 0.4805], ["O", 0.0015, 0.704, 0.3144], ["Al", 0.4531, 0.8781, 0.3548], ["Al", 0.3494, 0.8824, 0.0885], ["O", 0.432, 0.3319, 0.2098], ["O", 0.3395, 0.0193, 0.7257], ["O", 0.5176, 0.2031, 0.4305], ["O", 0.6547, 0.1333, 0.6625], ["O", 0.3055, 0.5483, 0.6705], ["Al", 0.2518, 0.3696, 0.903], ["Zr", 0.6702, 0.7877, 0.7161], ["O", 0.5345, 0.915, 0.7441], ["O", 0.093, 0.6391, 0.7293], ["O", 0.9418, 0.1072, 0.2665], ["O", 0.1547, 0.8638, 0.2782], ["O", 0.5846, 0.8669, 0.2638], ["O", 0.9357, 0.4694, 0.7104], ["O", 0.119, 0.1244, 0.0979], ["Zr", 0.4341, 0.2067, 0.0035], ["O", 0.4746, 0.7174, 0.6314], ["O", 0.1408, 0.1265, 0.8008], ["Al", 0.6174, 0.8874, 0.11], ["Al", 0.9658, 0.3727, 0.8304], ["Al", 0.6193, 0.0495, 0.7949], ["O", 0.9413, 0.9834, 0.6852], ["O", 0.8934, 0.5002, 0.2171], ["O", 0.4881, 0.8766, 0.0141], ["O", 0.5446, 0.3471, 0.0097], ["O", 0.532, 0.4836, 0.7361], ["O", 0.3153, 0.5121, 0.1646], ["Al", 0.005, 0.4526, 0.1147], ["Zr", 0.9301, 0.3666, 0.5438], ["Al", 0.2365, 0.9895, 0.3201], ["Zr", 0.4301, 0.6047, 0.8044], ["O", 0.9082, 0.5321, 0.4845], ["O", 0.3041, 0.9103, 0.4414], ["O", 0.5673, 0.5487, 0.2138], ["Zr", 0.7327, 0.3364, 0.9996], ["O", 0.7008, 0.3507, 0.2031], ["O", 0.7287, 0.6149, 0.6508], ["O", 0.0939, 0.581, 0.0781], ["O", 0.2811, 0.3091, 0.0455], ["O", 0.844, 0.083, 0.4957], ["O", 0.4713, 0.7162, 0.3733], ["Al", 0.1625, 0.2705, 0.4833], ["Al", 0.2539, 0.5957, 0.0488], ["Al", 0.4108, 0.9392, 0.8667], ["Zr", 0.3831, 0.8853, 0.6149], ["O", 0.4959, 0.0799, 0.8882], ["O", 0.3441, 0.2641, 0.8316], ["O", 0.1029, 0.3503, 0.1902], ["O", 0.1131, 0.4025, 0.5714], ["O", 0.1234, 0.388, 0.8141], ["O", 0.8508, 0.7652, 0.7759], ["O", 0.7111, 0.1734, 0.8741], ["Al", 0.7262, 0.509, 0.2019], ["Al", 0.4682, 0.4695, 0.1203], ["O", 0.7472, 0.3517, 0.6004], ["O", 0.7409, 0.6323, 0.317], ["Al", 0.2686, 0.3659, 0.212], ["Zr", 0.3888, 0.6011, 0.5023], ["Al", 0.398, 0.3016, 0.4709], ["Zr", 0.1084, 0.0163, 0.9657], ["O", 0.2796, 0.5275, 0.9076], ["O", 0.0216, 0.9529, 0.4492], ["O", 0.6037, 0.6934, 0.8529], ["O", 0.0034, 0.2797, 0.4011]]}, "run_times": ["r²SCAN and HSE06 on the channel's crystal in our DFT code (8 atoms): 8 s on 16 vCPUs (Intel Xeon).", "melt, quench and vibrations of the glass with PET-MAD, 6 runs (114 atoms): 2,028 to 2,134 s each on 4 vCPUs (AMD EPYC).", "r²SCAN relaxation of the glass in our DFT code, 6 runs (114 atoms): 77 to 222 s each on 16 vCPUs (AMD EPYC, Intel Xeon).", "levels of the glass in our DFT code, once with HSE06 and twice with dielectric-dependent PBE0, 6 runs (114 atoms): 200 to 488 s each on 16 vCPUs (AMD EPYC, Intel Xeon).", "melt and quench of the insulator on the channel with PET-MAD, 10 runs (286 atoms): 795 to 2,167 s each on 16 vCPUs (AMD EPYC, Intel Xeon).", "r²SCAN relaxation of the stack in our DFT code, 10 runs (382 atoms): 193 to 562 s each on 16 vCPUs (AMD EPYC, Intel Xeon)."]}